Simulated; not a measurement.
{"formula": "Pd2InTe3", "space_group": "P-3m1", "property": "band gap", "method": {"name": "HSE06, without phonons or spin–orbit coupling, but for the values that name the coupling", "program": "dft", "known_error": "In our tests HSE06 closed several narrow gaps, of up to 0.3 eV, and an optical one of 0.75 eV. A zero can also be false where the real crystal has a lower symmetry."}, "notes": ["The calculation keeps the crystal's symmetry, so it could miss a gap that needs orbitals or charges to order, or atoms to pair."], "values": {"band_gap_eV": 0.0, "band_gap_with_spin_orbit_eV": 0.0}, "structure": {"cell": {"a": 7.983, "c": 5.331}, "sites": [["Pd", "1a", 0, 0, 0], ["Pd", "3e", 0.5, 0, 0], ["In", "2d", "1/3", "2/3", 0.3077], ["Te", "6i", 0.1709, 0.8291, 0.7444]], "relaxed_in": "r²SCAN+rVV10", "starting_structure": "a calculated one from the Open Quantum Materials Database"}, "ground_state": {"method": "r²SCAN+rVV10", "program": "dft", "energy_above_hull_meV_per_atom": 8, "band_gap_eV": 0.0, "band_gap_with_spin_orbit_eV": 0.0, "magnetic_order": "none"}, "notes_on_the_results": {"notes": ["When HSE06 is made self-consistent with spin–orbit coupling, there is still no gap."]}, "run_times": {"this_property": ["HSE06 single point with band energies (12 atoms, 60 k-points, bands at 10 k-points): 62 s on 16 vCPUs (AMD EPYC).", "HSE06 single point (12 atoms, 60 k-points): 24 s on 16 vCPUs (AMD EPYC).", "r²SCAN+SOC single point with band energies (12 atoms, 144 k-points, with a search for the band edges over many further k-points): 29 s on 16 vCPUs (AMD EPYC).", "HSE06+SOC single point with band energies (12 atoms, 60 k-points, bands at 3 k-points): 8.2 min on 16 vCPUs (AMD EPYC).", "r²SCAN single point (12 atoms, 36 k-points): 9 s on 4 vCPUs (AMD EPYC).", "r²SCAN single point (12 atoms, 480 k-points): 10 s on 16 vCPUs (AMD EPYC).", "r²SCAN single point with band energies (12 atoms, 180 k-points, bands at 132 k-points): 19 s on 16 vCPUs (AMD EPYC).", "Together these used 2.8 vCPU-hours."]}}